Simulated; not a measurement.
{"formula": "PbBr2", "space_group": "Pnma", "property": "relaxed structure and ground state", "method": {"name": "rVV10", "program": "VASP 6.6.1", "in_general": "The crystal is relaxed with density functional theory in VASP, a plane-wave PAW code, using rVV10, a nonlocal van der Waals functional, with spin. DFT starts from a learned potential's guess (PET-MAD or PET-OMat) where that lies near the starting structure, and from the starting structure too where the guess goes far. A few collinear magnetic orders are tried wherever a moment survives, and the relaxation keeps the starting symmetry unless such an order lowers it. All this is at 0 K, for perfectly ordered crystals, without zero-point energy, spin–orbit coupling or a Hubbard U. VASP gives the energies, forces and stresses, and our own optimiser moves the atoms and the cell, with the stress corrected for the finite cutoff.", "caveats": ["Spin–orbit coupling, which is left out, may narrow this gap. In our tests on 186 insulators with lead, pooled over methods from PBE and r²SCAN to hybrids and G₀W₀, it took 0.3 eV off the gap in the median, and up to 1.4."]}, "values": {"volume_Å3_per_atom": 31.38, "density_g_per_cm3": 6.47, "formation_energy_eV_per_atom": -0.934, "band_gap_eV": 2.9, "least_direct_gap_eV": 2.99, "magnetic_order": "none"}, "structure": {"cell": {"a": 8.083, "b": 4.792, "c": 9.723}, "sites": [["Pb", "4c", 0.2345, 0.25, 0.0909], ["Br", "4c", 0.0162, 0.25, 0.8369], ["Br", "4c", 0.1414, 0.25, 0.4184]], "relaxed_in": "rVV10", "starting_structure": "a measured one from the Crystallography Open Database", "before_relaxation": {"space_group": "Pnma", "cell": {"a": 8.068, "b": 4.767, "c": 9.466}, "sites": [["Pb", "4c", 0.235, 0.25, 0.087], ["Br", "4c", 0.02, 0.25, 0.83], ["Br", "4c", 0.14, 0.25, 0.43]]}}, "measured": ["Measured at an unlisted temperature: a = 8.068 Å, b = 4.767 Å and c = 9.466 Å (Wyckoff, Crystal Structures, volume 1, 1963; COD 9009196). The relaxed volume is 3.5% larger. In the measured cell, the relaxed fractional coordinates put every atom within 0.11 Å of its measured place."], "notes_on_the_results": {"notes": ["Relaxed PbBr₂: space group Pnma, 12 atoms in the primitive cell, 31.38 Å³ per atom, 6.47 g/cm³", "Neighbours: Pb has 7 Br at 3.03 to 3.29 Å [2 more Br at 3.94 Å]. Br1 has 3 Pb (1 at 3.03 and 2 at 3.22 Å). Br2 has 4 Pb (2 at 3.09, 1 at 3.27 and 1 at 3.29 Å).", "Formation energy: −0.934 eV per atom, from fcc Pb (space group Fm-3m) and solid Br₂ (space group Cmce).", "Magnetism: no moments survive from a start with parallel spins.", "Band gap (rVV10): 2.90 eV, indirect, from a point near k = (0.35, 0.47, 0.02) to a point near k = (0.35, 0.27, 0.04). At their nearest, the two edges' k-points lie 0.26 Å⁻¹ apart. The least direct gap is 2.99 eV, at a point near k = (0.33, 0.31, 0). Spin–orbit coupling, which is left out, may narrow this gap. In our tests on 186 insulators with lead, pooled over methods from PBE and r²SCAN to hybrids and G₀W₀, it took 0.3 eV off the gap in the median, and up to 1.4. Here k is in the reciprocal axes of the conventional cell."]}, "run_times": {"this_calculation": ["VASP, rVV10 single point (12 atoms, 16 k-points, spin-polarised, light settings): 68 s on 16 vCPUs (AMD EPYC).", "The learned potential PET-OMat, finite-difference Hessian to precondition DFT's relaxation, 2 runs (12 atoms): 9 to 10 s each on 4 vCPUs (AMD EPYC).", "VASP, rVV10 relaxation, 2 runs (12 atoms): 3.1 min (60 k-points, 3 steps) and 3.9 min (16 k-points, 6 steps) on 16 vCPUs.", "VASP, rVV10 single point with band energies (12 atoms, 45 k-points, bands at 210 k-points): 5.3 min on 16 vCPUs (AMD EPYC).", "Together these used 3.6 vCPU-hours."]}}